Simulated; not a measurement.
{"material": "amorphous Hf₃₁Zr₂₄Mg₂₃Al₂₂ oxide", "nominal_atomic_percent": {"Al": 8.27, "Hf": 11.65, "Mg": 8.65, "O": 62.41, "Zr": 9.02}, "how_its_cells_were_made": "The learned potential PET-MAD-S 1.6 cooled 6 melts of about 98 atoms (starting temperature 4100 to 4400 K) at 91 to 97 K/ps, with its pressure corrected to DFT's, to 45% of their starting temperature, and then to 300 K in a few ps. VASP, in r²SCAN+rVV10 without spin, then relaxed each glass's atoms and volume at 0 K. Springs kept the hot anions from pairing. So fast a quench leaves more disorder than a real glass has, and the composition may really crystallise or unmix.", "cell": "Number 6 of 6. One cell's values scatter about the glass's.", "atoms_in_the_cell": {"Al": 8, "Hf": 11, "Mg": 8, "O": 60, "Zr": 9}, "structure": {"method": "A learned potential's quench, last relaxed in r²SCAN+rVV10 by our DFT code.", "cubic_cell_side_angstrom": 10.451, "positions_angstrom": {"Al": [[9.53, 7.58, 9.62], [3.11, 4.55, 10.28], [0.89, 0.89, 2.82], [3.36, 9.95, 3.06], [6.42, 2.55, 3.12], [7.06, 4.64, 1.09], [4.3, 6.2, 8.12], [7.42, 8.85, 9.51]], "Hf": [[10.3, 4.66, 0.24], [8.2, 4.69, 5.09], [2.12, 5.91, 2.73], [2.86, 0.96, 10.39], [3.95, 7.58, 0.71], [3.98, 7.87, 5.73], [1.25, 3.2, 5.14], [5.94, 10.26, 1.33], [4.56, 4.2, 5.48], [0.71, 8.24, 4.56], [10.23, 2.94, 7.98]], "Mg": [[9.98, 0.61, 5.65], [5.91, 10.35, 4.91], [4.24, 2.61, 8.03], [7.07, 7.72, 6.88], [6.13, 2.4, 10.24], [1.74, 9.2, 8.7], [9.63, 3.34, 2.86], [8.36, 10.43, 3.26]], "O": [[5.24, 0.55, 6.7], [6.72, 4.5, 9.84], [2.38, 1.61, 4.1], [7.26, 8.81, 2.38], [6.99, 6.27, 1.72], [1.05, 4.17, 6.91], [3.87, 9.89, 4.74], [4.92, 2.87, 3.95], [6.25, 2.47, 8.3], [7.58, 5.87, 6.64], [3.32, 2.75, 6.28], [5.19, 7.66, 7.65], [4.89, 4.66, 7.58], [7.97, 0.45, 5.41], [4.99, 0.69, 10.06], [8.67, 3.97, 1.21], [6.44, 3.7, 5.83], [3.62, 2.9, 9.9], [5.97, 8.39, 5.13], [1.03, 0.16, 9.88], [8.05, 7.46, 8.68], [10.4, 1.82, 4.06], [0.59, 7.68, 8.8], [1.64, 9.73, 2.94], [9.11, 1.06, 8.23], [0.18, 7.04, 6.06], [2.7, 4.32, 4.14], [2.59, 7.4, 4.32], [5.87, 8.69, 10.32], [3.13, 0.88, 8.28], [6.92, 9.79, 8.11], [10.31, 2.67, 9.96], [0.83, 1.75, 6.62], [2.16, 7.1, 1.14], [1.81, 1.81, 1.54], [9.46, 8.94, 3.78], [3.17, 9.17, 7.16], [4.92, 6.11, 4.95], [8.54, 3.18, 6.9], [7.82, 3.35, 3.64], [5.96, 3.25, 1.57], [6.51, 0.78, 3.13], [0.28, 6.82, 3.12], [4.6, 8.86, 2.32], [4.04, 0.79, 1.93], [9.61, 4.91, 8.62], [7.9, 6.38, 3.99], [1.59, 4.94, 9.55], [8.98, 9.15, 10.3], [10.11, 4.33, 4.65], [4.36, 6.41, 2.36], [4.1, 6.01, 9.83], [2.9, 6.46, 7.08], [3.16, 4.44, 1.55], [0.71, 4.46, 2.04], [3.3, 9.2, 9.97], [1.09, 9.87, 5.74], [9.57, 6.58, 0.6], [9.75, 0.73, 1.94], [7.43, 0.83, 0.37]], "Zr": [[7.09, 4.43, 7.91], [0.9, 6.06, 7.58], [9.56, 0.74, 10.41], [8.87, 7.34, 2.45], [2.77, 0.62, 6.17], [7.35, 1.2, 7.19], [5.93, 7.17, 3.29], [3.35, 2.79, 2.62], [4.79, 9.79, 8.43]]}}, "density": {"method": "The volume that VASP's r²SCAN+rVV10 gave after the learned potential's quench.", "known_error": "It was 4% from the measured density (root mean square) in 45 oxide glasses and dense films.", "g_per_cm3": 6.04}, "thermal_conductivity": {"method": "Calculated by the harmonic theory of Allen and Feldman, in r²SCAN+rVV10 without spin, by our plane-wave PAW DFT code. That relaxed the cell's atoms again at its volume, to 0.003 eV/Å, and found its force constants by perturbation theory, at 500 eV and Γ. They were interpolated to 4×4×4 wavevectors, with the long-ranged forces of the Born charges. A mode's diffusivity sums its couplings to the others by the heat flux, and we gave that sum's delta function a Gaussian's standard deviation of 1.3 meV, which is four spacings of the lower half of the modes. The modes have Bose–Einstein statistics, and the structure is frozen at every temperature. Anharmonicity, the long free paths of sound waves, any electrons' heat and a film's interfaces are left out.", "known_error": "It usually reads low, and it failed its check on films. For about 55 bulk oxide glasses at room temperature, it gave a median 0.8 of the measured value, and 0.65 to 1.1 for eight in ten. About a quarter of those were measured as diffusivities, which we multiplied by our own heat capacities. For 19 oxide and nitride films the median was 0.8 too, but that range was 0.5 to 1.6, and it predicted the changes between one laboratory's films no better than assuming none. In–Zn and In–Ga–Zn oxides read 0.45 to 0.75, and no oxide of Hf or Zr could be checked. Other temperatures are nearly unchecked, and the cold values can be much lower still, as Si₃N₄'s was at 100 K.", "at_300_k_w_per_m_k": 0.977, "along_x_y_and_z_at_300_k_w_per_m_k": [1.01, 0.914, 1.0], "by_temperature_w_per_m_k": {"100 K": 0.432, "150 K": 0.636, "200 K": 0.788, "250 K": 0.898, "300 K": 0.977, "400 K": 1.08, "500 K": 1.13, "600 K": 1.16}}, "dielectric_response": {"method": "Perturbation theory in r²SCAN+rVV10 by our DFT code, on a shifted 2×2×2 mesh, with the ions' part from the harmonic modes at Γ. One soft mode can dominate that part in a cell.", "known_error": "These weren't themselves checked against measurements. In 356 oxide cells both constants were a median 2% above those of a method in VASP, whose static constant erred by about 25% against measured oxides. That one was 1.6 to 1.8 times too high for five of nine films with much La or Zr, and only 0.4 to 0.6 of the four highest measured constants, those of Nb₂O₅, SrTa₂O₆, LaLuO₃ and a bismuth borate.", "electronic_dielectric_constant": 3.89, "static_dielectric_constant": 17.1, "mean_born_charges_e": {"Al": 2.85, "Hf": 4.83, "Mg": 2.14, "O": -2.28, "Zr": 4.89}}, "run_times": ["r²SCAN+rVV10 relaxation, perturbation theory with a field and Allen–Feldman sums in our DFT code (96 atoms): 575 s on 16 vCPUs (AMD EPYC)."]}